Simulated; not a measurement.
{"formula": "LaYbZn2", "space_group": "Fm-3m", "property": "plasma frequency and Fermi velocity", "method": {"name": "r²SCAN", "program": "The DFT code and BoltzTraP2 26.3.1", "known_error": "In our tests on 28 metals, its plasma frequencies missed the measured ones by 13% in the median and were mostly too high, most of all in the magnets Fe and FeSn, at 1.7 and 2.6 times the measured."}, "notes": ["BoltzTraP2 interpolated the bands from 455 irreducible k-points. The sums over the Fermi surface are at 300 K, without spin–orbit coupling. The plasma frequency is Drude's, unscreened. All electrons are taken to have one mean free path λ, which isn't calculated. Correlations that make electrons heavier are left out.", "The remaining notes are on the crystal's structure and ground state.", "r²SCAN binds trivalent Yb too weakly, by about 0.6 eV for each Yb atom beyond its usual error, and divalent YbCl₂ by 0.4, in our tests against measurement. It also puts Yb's filled 4f levels too high, which narrows the gap of a compound of divalent Yb or closes it."], "caution": "The crystal's structure or ground state is in some doubt; see the notes after the results.", "structure": {"cell": {"a": 7.338}, "sites": [["La", "4a", 0, 0, 0], ["Yb", "4b", 0.5, 0.5, 0.5], ["Zn", "8c", 0.25, 0.25, 0.25]], "relaxed_in": "r²SCAN", "starting_structure": "a calculated one from the Alexandria database"}, "values": {"plasma_frequency_eV": 4.01, "rms_fermi_velocity_1e5_m_per_s": 4.31, "resistivity_times_mean_free_path_1e-16_ohm_m2": 14.1}, "ground_state": {"method": "r²SCAN", "program": "dft", "energy_above_hull_meV_per_atom": 0, "magnetic_order": "none"}, "notes_on_the_results": {"notes": ["On their own k-mesh, these sums have 0.82 states per eV and atom at the Fermi level.", "The remaining notes are on the crystal's structure and ground state.", "Spin–orbit coupling takes the ground state's density of states at the Fermi level from 0.83 to 1.27 per eV per atom. So large a change may come from a sharp peak, and is then unreliable."]}, "run_times": {"this_property": ["r²SCAN single point with band energies, 7 runs (4 atoms, 432 k-points): from 9 s (bands at 35 k-points) to 29 s (bands at 320 k-points) on 4 vCPUs (Intel Xeon), summing to 2.2 min.", "BoltzTraP2, band interpolation and Boltzmann transport, 4 runs (4 atoms, 11 bands): from 13 s (84 irreducible k-points) to 25 s (455 irreducible k-points) on 4 vCPUs (Intel Xeon), summing to 74 s.", "Together these used 14 vCPU-minutes."]}}